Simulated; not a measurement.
{"material": "amorphous Ga₀.₉Ta₀.₁O₁.₆ on monolayer MoSe₂", "family": "amorphous insulators on monolayer channels", "design": {"channel": "MoSe2", "host": "Ga", "guest": "Ta", "share": 0.1, "nitrogen": 0}, "what": "one periodic stack of amorphous Ga₀.₉Ta₀.₁O₁.₆ and monolayer MoSe₂, with two interfaces", "formula": "Ga49Mo12Ta5H8O90Se24", "method": "A stack is periodic, with one perfect trigonal prismatic sheet of 12 formula units between the two faces of a film of the insulator. The film was melted and quenched alone by the learned potential PET-MAD, with every mass set to 25 u, and four hydrogens on each face, which extra anions balance (two H₂O in an oxide). Restraints kept it within 21 Å, the anions apart, and each hydrogen on an anion near its face. That potential, with D3's dispersion, laid the sheet on the film and set the stack's height. Then r²SCAN+rVV10 relaxed its atoms for up to about eight steps at Γ, and r²SCAN at one other k-point lined up the sheet and the film's middle by the potentials at their atoms. The insulator's edges are medians over 6 cells of the glass alone, which PET-MAD quenched and r²SCAN relaxed. They are from PBE0 with 1/ε∞ of exact exchange, in one snapshot of PET-MAD's zero-point and 300 K vibrations. The sheet is cut from the 2H crystal, as r²SCAN+rVV10 relaxes that. Its edges are the free sheet's in HSE06, each moved as spin–orbit coupling moves r²SCAN's. The code is our DFT code, but for the crystal, the spin–orbit shifts and the glass's ε∞, which are VASP's.", "check_against_measurements": {"summary": "This method failed its check, against 20 barriers for holes by photoemission on MoS₂ and WS₂ of one or more layers. A change of insulator was 1.31 eV off (root mean square), where 0.5 was allowed and predicting no change gives 1.28. The values were 1.0 eV off, and the worst, one each of TiO₂ and ZnO, 2.5 eV. Three changes of channel on silica were 0.95 eV off, against 0.57. Six conduction edges by internal photoemission were from 0.4 eV too low to 1.4 eV too high. These figures are from before hydrogen was tethered to the anions in the melt. The channel's gap, which the barrier for electrons subtracts, is unchecked, as are the density, the permittivity and the bonds.", "properties": {}}, "caveats": ["The barriers rest on the dipoles of the film's faces, which the potential and the assumed amount of hydrogen set, and the standard errors leave that out. The potential feels no long-range field, and nothing keeps a film unpolarised. So a stack's barriers are for the film's middle, between faces whose own can differ by 2 eV. An insulator that is grown on a sheet may meet it quite differently, and its screening of the sheet's gap isn't included.", "A stack has a gap if r²SCAN gives it over 0.3 eV at its one k-point. The others are averaged in, and the mean is unsound if they are the majority.", "By our own rule, a cell is partly crystallised if its cations' strongest Bragg peak is over half a perfect crystal's. Glassy ones have 0.15 to 0.4 of it, and some lie between.", "The hybrid's gaps of these glasses can miss those of real films by about 2 eV either way. Silica's is 9.9 eV against a measured 8.9 (Afanas'ev and Stesmans, 2000).", "The quick quench leaves defects in some films, such as molecules of water, or silicon with under four anions."], "this_stack": {"electron_barrier_ev": -0.128, "hole_barrier_ev": 3.327, "r2scan_gap_at_one_k_point_ev": 1.537}, "mean_of_all_stacks": {"electron_barrier_ev": 0.039, "hole_barrier_ev": 3.161, "percent_with_a_gap": 100.0}, "partly_crystallised": false, "strongest_bragg_peak_of_the_cations": 0.191, "closest_pair_across_without_hydrogen": {"atoms": "Se–O", "angstrom": 3.02}, "hydrogens_on_no_anion": 0, "oxygens_with_two_or_more_hydrogens": 0, "quench_ps": 15.6, "structure_from_learned_potential": {"lattice_angstrom": [[11.46, 0.0, 0.0], [-5.73, 9.924, 0.0], [0.0, 0.0, 26.617]], "sites_fractional": [["Mo", 0.1435, 0.6386, 0.0652], ["Se", 0.8121, 0.3064, 0.001], ["Se", 0.8111, 0.3067, 0.1254], ["Mo", 0.3107, 0.9719, 0.0641], ["Se", 0.9792, 0.639, 0.0016], ["Se", 0.9755, 0.6398, 0.1263], ["Mo", 0.1443, 0.1388, 0.0636], ["Se", 0.8116, 0.8063, 0.0001], ["Se", 0.8095, 0.8068, 0.1228], ["Mo", 0.312, 0.4732, 0.0643], ["Se", 0.9797, 0.1413, 0.0008], ["Se", 0.9765, 0.1381, 0.1252], ["Mo", 0.4775, 0.8057, 0.0639], ["Se", 0.1463, 0.4741, 0.0026], ["Se", 0.1442, 0.4715, 0.1267], ["Mo", 0.4786, 0.3066, 0.0637], ["Se", 0.1447, 0.9719, 0.0016], ["Se", 0.1432, 0.9718, 0.126], ["Mo", 0.6437, 0.6389, 0.0622], ["Se", 0.3115, 0.3068, 0.0024], ["Se", 0.3114, 0.3054, 0.1259], ["Mo", 0.8108, 0.9739, 0.062], ["Se", 0.4758, 0.6389, 0.0009], ["Se", 0.4797, 0.6403, 0.1259], ["Mo", 0.6448, 0.1398, 0.0632], ["Se", 0.3085, 0.8028, 0.0034], ["Se", 0.3118, 0.8066, 0.1269], ["Mo", 0.8113, 0.4731, 0.0633], ["Se", 0.477, 0.1392, 0.0018], ["Se", 0.4786, 0.1398, 0.1258], ["Mo", 0.9776, 0.8055, 0.0632], ["Se", 0.6442, 0.4715, 0.0006], ["Se", 0.6454, 0.4747, 0.1252], ["Mo", 0.9781, 0.3062, 0.0636], ["Se", 0.6421, 0.9724, 0.0007], ["Se", 0.6455, 0.9736, 0.1253], ["Ga", 0.6232, 0.0665, 0.824], ["O", 0.6423, 0.474, 0.4839], ["O", 0.9484, 0.5516, 0.4801], ["O", 0.1006, 0.9483, 0.4284], ["O", 0.2326, 0.5862, 0.5489], ["Ga", 0.6712, 0.9651, 0.7238], ["Ga", 0.4721, 0.3815, 0.517], ["O", 0.6134, 0.1613, 0.3277], ["O", 0.77, 0.6516, 0.7885], ["O", 0.1538, 0.2916, 0.5754], ["Ga", 0.3528, 0.0508, 0.5211], ["O", 0.027, 0.1235, 0.4911], ["Ga", 0.041, 0.2238, 0.3882], ["O", 0.5021, 0.1749, 0.5567], ["O", 0.5092, 0.9031, 0.2694], ["Ga", 0.9928, 0.0052, 0.7205], ["O", 0.4341, 0.5786, 0.7992], ["O", 0.8048, 0.6178, 0.6945], ["Ta", 0.2259, 0.3125, 0.6401], ["O", 0.0384, 0.8439, 0.6267], ["Ga", 0.1848, 0.9048, 0.7633], ["O", 0.4772, 0.0898, 0.6526], ["Ga", 0.9565, 0.2317, 0.6925], ["Ga", 0.7627, 0.3547, 0.6949], ["O", 0.6822, 0.7302, 0.3285], ["O", 0.8773, 0.7435, 0.5063], ["O", 0.4423, 0.2049, 0.7486], ["O", 0.6111, 0.6754, 0.8698], ["O", 0.169, 0.7274, 0.4361], ["O", 0.3444, 0.2051, 0.4965], ["O", 0.414, 0.937, 0.3825], ["O", 0.9152, 0.5056, 0.8192], ["O", 0.5866, 0.6724, 0.5114], ["O", 0.2935, 0.3562, 0.7159], ["O", 0.5266, 0.416, 0.5841], ["Ga", 0.3661, 0.7611, 0.5397], ["O", 0.6517, 0.8196, 0.7607], ["Ga", 0.2563, 0.5118, 0.3506], ["Ga", 0.9293, 0.1255, 0.8097], ["Ga", 0.4348, 0.6101, 0.4597], ["O", 0.8853, 0.0821, 0.4014], ["O", 0.6822, 0.1011, 0.5833], ["O", 0.1018, 0.3885, 0.6697], ["O", 0.5164, 0.8218, 0.5805], ["Ga", 0.8362, 0.7627, 0.2936], ["O", 0.1222, 0.8047, 0.3417], ["O", 0.6431, 0.4513, 0.3398], ["Ga", 0.5257, 0.9337, 0.437], ["Ga", 0.2978, 0.2758, 0.3596], ["O", 0.198, 0.107, 0.3234], ["Ga", 0.7149, 0.7057, 0.7313], ["O", 0.2526, 0.2425, 0.8116], ["O", 0.3298, 0.9012, 0.7358], ["Ta", 0.0346, 0.7735, 0.4761], ["O", 0.8049, 0.1766, 0.836], ["Ga", 0.5688, 0.5625, 0.3545], ["O", 0.1897, 0.2272, 0.4157], ["O", 0.0944, 0.7148, 0.54], ["O", 0.6986, 0.7005, 0.612], ["Ga", 0.1352, 0.0771, 0.8423], ["Ga", 0.5239, 0.9766, 0.6148], ["Ga", 0.362, 0.0465, 0.8722], ["Ga", 0.5551, 0.756, 0.8197], ["O", 0.5548, 0.4053, 0.8471], ["O", 0.3132, 0.4285, 0.8911], ["O", 0.5279, 0.1513, 0.8399], ["O", 0.6233, 0.9189, 0.3788], ["Ga", 0.6311, 0.1332, 0.5195], ["Ta", 0.5979, 0.2831, 0.3683], ["O", 0.9609, 0.4554, 0.5994], ["Ga", 0.4939, 0.2489, 0.617], ["Ga", 0.7721, 0.8945, 0.3733], ["Ga", 0.2021, 0.4139, 0.5259], ["O", 0.0135, 0.5044, 0.3761], ["O", 0.3426, 0.8995, 0.5734], ["Ga", 0.7695, 0.4231, 0.4788], ["Ga", 0.2844, 0.2128, 0.7468], ["Ga", 0.8662, 0.7509, 0.6447], ["O", 0.6804, 0.3504, 0.6358], ["O", 0.055, 0.1495, 0.6748], ["O", 0.291, 0.6192, 0.7244], ["O", 0.9839, 0.0024, 0.7923], ["O", 0.0478, 0.3152, 0.7963], ["Ga", 0.7863, 0.2915, 0.599], ["Ga", 0.0901, 0.9413, 0.3608], ["O", 0.5435, 0.8942, 0.8454], ["O", 0.7842, 0.8501, 0.4407], ["O", 0.7027, 0.052, 0.4746], ["O", 0.2673, 0.5384, 0.4202], ["Ga", 0.2571, 0.778, 0.372], ["O", 0.4217, 0.2286, 0.3826], ["O", 0.8437, 0.8613, 0.6931], ["Ga", 0.6537, 0.789, 0.5636], ["O", 0.8724, 0.622, 0.3049], ["O", 0.2945, 0.6755, 0.3293], ["Ga", 0.714, 0.6649, 0.4691], ["Ga", 0.5412, 0.9749, 0.3304], ["O", 0.1962, 0.7077, 0.6474], ["O", 0.3611, 0.4948, 0.6297], ["O", 0.2719, 0.1273, 0.9009], ["Ga", 0.9376, 0.366, 0.8314], ["Ga", 0.1621, 0.3304, 0.8548], ["O", 0.3599, 0.4489, 0.4968], ["O", 0.0465, 0.3979, 0.888], ["Ga", 0.1717, 0.1065, 0.4698], ["O", 0.927, 0.9141, 0.3353], ["O", 0.3273, 0.2252, 0.6382], ["Ga", 0.1594, 0.8101, 0.5988], ["O", 0.8048, 0.939, 0.544], ["O", 0.8549, 0.7996, 0.2285], ["Ga", 0.4675, 0.0718, 0.7199], ["Ga", 0.0696, 0.527, 0.6596], ["O", 0.8081, 0.2315, 0.667], ["O", 0.4327, 0.7719, 0.474], ["O", 0.171, 0.0341, 0.7263], ["Ga", 0.0405, 0.5303, 0.5384], ["O", 0.1677, 0.9525, 0.5126], ["Ta", 0.8803, 0.5862, 0.7626], ["O", 0.39, 0.4548, 0.3374], ["Ga", 0.5404, 0.5437, 0.6307], ["O", 0.9053, 0.6918, 0.4153], ["Ga", 0.9715, 0.635, 0.3642], ["O", 0.7021, 0.3078, 0.4244], ["O", 0.8545, 0.089, 0.7381], ["O", 0.552, 0.5826, 0.7005], ["Ga", 0.5647, 0.3041, 0.7998], ["O", 0.6109, 0.0738, 0.7535], ["O", 0.035, 0.1476, 0.8715], ["O", 0.769, 0.3106, 0.528], ["O", 0.131, 0.3316, 0.3368], ["O", 0.3816, 0.9307, 0.9105], ["O", 0.5673, 0.6072, 0.4196], ["O", 0.2107, 0.9666, 0.8284], ["O", 0.5274, 0.8892, 0.6766], ["O", 0.044, 0.7414, 0.7575], ["O", 0.9397, 0.4922, 0.7085], ["O", 0.4762, 0.0316, 0.4807], ["O", 0.7111, 0.379, 0.7568], ["Ga", 0.3404, 0.7732, 0.6949], ["O", 0.0604, 0.4097, 0.4898], ["Ta", 0.8449, 0.0104, 0.4802], ["Ga", 0.1012, 0.5356, 0.4367], ["Ga", 0.3868, 0.5362, 0.7315], ["Ga", 0.4631, 0.4909, 0.8539], ["H", 0.1372, 0.109, 0.2988], ["H", 0.8103, 0.849, 0.2197], ["H", 0.7822, 0.5422, 0.3108], ["H", 0.4414, 0.8092, 0.2739], ["H", 0.4331, 0.8974, 0.8923], ["H", 0.3197, 0.2245, 0.905], ["H", 0.6876, 0.6712, 0.8556], ["H", 0.0945, 0.4891, 0.9005]]}, "structure_after_r2scan": {"lattice_angstrom": [[11.46, 0.0, 0.0], [-5.73, 9.924, 0.0], [0.0, 0.0, 26.617]], "sites_fractional": [["Mo", 0.0586, 0.6003, 0.0621], ["Se", 0.7263, 0.2671, 0.999], ["Se", 0.7268, 0.268, 0.124], ["Mo", 0.2259, 0.9335, 0.0616], ["Se", 0.893, 0.6008, 0.9991], ["Se", 0.8918, 0.6007, 0.1243], ["Mo", 0.0587, 0.0997, 0.0617], ["Se", 0.7262, 0.7677, 0.999], ["Se", 0.7247, 0.7667, 0.1232], ["Mo", 0.2263, 0.4344, 0.0615], ["Se", 0.8925, 0.1003, 0.999], ["Se", 0.8923, 0.1002, 0.1241], ["Mo", 0.3927, 0.7676, 0.0617], ["Se", 0.0595, 0.4346, 0.9993], ["Se", 0.0594, 0.4336, 0.1242], ["Mo", 0.3929, 0.2674, 0.0617], ["Se", 0.0593, 0.9337, 0.9989], ["Se", 0.0595, 0.9335, 0.124], ["Mo", 0.5585, 0.6003, 0.061], ["Se", 0.2247, 0.2664, 0.9998], ["Se", 0.2258, 0.2671, 0.124], ["Mo", 0.7257, 0.9342, 0.0615], ["Se", 0.3922, 0.6015, 0.9988], ["Se", 0.3929, 0.6008, 0.1239], ["Mo", 0.5604, 0.1004, 0.0619], ["Se", 0.2246, 0.7658, 0.9996], ["Se", 0.226, 0.7673, 0.1244], ["Mo", 0.726, 0.4342, 0.0614], ["Se", 0.3944, 0.1006, 0.0002], ["Se", 0.393, 0.1005, 0.1242], ["Mo", 0.8928, 0.7672, 0.0615], ["Se", 0.559, 0.4336, 0.9986], ["Se", 0.5595, 0.4345, 0.1238], ["Mo", 0.8929, 0.2671, 0.0615], ["Se", 0.5596, 0.9339, 0.9992], ["Se", 0.5595, 0.9337, 0.1244], ["Ga", 0.6419, 0.0744, 0.8254], ["O", 0.6639, 0.4834, 0.4852], ["O", 0.9695, 0.5634, 0.4827], ["O", 0.1166, 0.9572, 0.4303], ["O", 0.2537, 0.5952, 0.5502], ["Ga", 0.6827, 0.9661, 0.7242], ["Ga", 0.4936, 0.3933, 0.518], ["O", 0.635, 0.171, 0.3299], ["O", 0.79, 0.6623, 0.7888], ["O", 0.1771, 0.3015, 0.576], ["Ga", 0.3751, 0.0633, 0.5215], ["O", 0.0474, 0.1367, 0.4915], ["Ga", 0.0604, 0.2329, 0.388], ["O", 0.5216, 0.1853, 0.5581], ["O", 0.5221, 0.9106, 0.2717], ["Ga", 0.0054, 0.0157, 0.7195], ["O", 0.4517, 0.5808, 0.8048], ["O", 0.8165, 0.6147, 0.695], ["Ta", 0.2432, 0.3273, 0.642], ["O", 0.0552, 0.846, 0.6271], ["Ga", 0.2015, 0.9154, 0.7606], ["O", 0.4955, 0.0985, 0.6531], ["Ga", 0.9846, 0.2578, 0.7036], ["Ga", 0.7846, 0.3709, 0.6954], ["O", 0.7004, 0.7398, 0.3281], ["O", 0.8997, 0.7562, 0.508], ["O", 0.4625, 0.2158, 0.7488], ["O", 0.642, 0.6886, 0.8707], ["O", 0.1861, 0.7377, 0.4373], ["O", 0.3643, 0.2164, 0.4974], ["O", 0.4323, 0.9458, 0.3843], ["O", 0.9397, 0.5205, 0.8204], ["O", 0.6108, 0.6823, 0.5107], ["O", 0.311, 0.371, 0.7181], ["O", 0.5439, 0.4249, 0.585], ["Ga", 0.3881, 0.7699, 0.5412], ["O", 0.6595, 0.8178, 0.7604], ["Ga", 0.2747, 0.521, 0.3519], ["Ga", 0.9422, 0.132, 0.8066], ["Ga", 0.4579, 0.6213, 0.4604], ["O", 0.9051, 0.0911, 0.402], ["O", 0.7028, 0.1105, 0.5854], ["O", 0.1262, 0.406, 0.6687], ["O", 0.5405, 0.8319, 0.5804], ["Ga", 0.8544, 0.7762, 0.2922], ["O", 0.1386, 0.8143, 0.3442], ["O", 0.6625, 0.4594, 0.3403], ["Ga", 0.5456, 0.9434, 0.4384], ["Ga", 0.326, 0.2845, 0.3629], ["O", 0.2247, 0.1174, 0.3263], ["Ga", 0.7325, 0.7123, 0.7316], ["O", 0.2688, 0.2533, 0.8097], ["O", 0.3473, 0.9121, 0.7348], ["Ta", 0.0568, 0.7848, 0.4787], ["O", 0.8251, 0.1888, 0.8355], ["Ga", 0.5893, 0.5716, 0.3543], ["O", 0.2082, 0.2336, 0.4155], ["O", 0.1196, 0.7274, 0.5411], ["O", 0.7174, 0.7061, 0.6126], ["Ga", 0.1497, 0.0832, 0.8394], ["Ga", 0.5428, 0.9846, 0.6155], ["Ga", 0.3709, 0.0437, 0.8721], ["Ga", 0.574, 0.7618, 0.8217], ["O", 0.5909, 0.4188, 0.8466], ["O", 0.3523, 0.4245, 0.8973], ["O", 0.5391, 0.1518, 0.8406], ["O", 0.6424, 0.9282, 0.38], ["Ga", 0.6529, 0.1437, 0.5216], ["Ta", 0.6229, 0.2944, 0.3706], ["O", 0.98, 0.4694, 0.6001], ["Ga", 0.5121, 0.2588, 0.6187], ["Ga", 0.791, 0.9036, 0.374], ["Ga", 0.2228, 0.423, 0.5265], ["O", 0.0291, 0.5166, 0.3779], ["O", 0.3654, 0.909, 0.5747], ["Ga", 0.7913, 0.4327, 0.4813], ["Ga", 0.3044, 0.2237, 0.7439], ["Ga", 0.8837, 0.7506, 0.6458], ["O", 0.6992, 0.3583, 0.6364], ["O", 0.0755, 0.1693, 0.6784], ["O", 0.3184, 0.6363, 0.731], ["O", 0.9996, 0.0089, 0.7925], ["O", 0.0289, 0.3073, 0.7732], ["Ga", 0.809, 0.2999, 0.602], ["Ga", 0.1079, 0.952, 0.3624], ["O", 0.5695, 0.9036, 0.8472], ["O", 0.8037, 0.8597, 0.4414], ["O", 0.7234, 0.0623, 0.4762], ["O", 0.2877, 0.5504, 0.4215], ["Ga", 0.2743, 0.7876, 0.3731], ["O", 0.4477, 0.2387, 0.3874], ["O", 0.8647, 0.8618, 0.6935], ["Ga", 0.6765, 0.7964, 0.5637], ["O", 0.891, 0.6361, 0.3063], ["O", 0.313, 0.6855, 0.3311], ["Ga", 0.7394, 0.6747, 0.4678], ["Ga", 0.5592, 0.9846, 0.3322], ["O", 0.2186, 0.7183, 0.6485], ["O", 0.3802, 0.509, 0.6303], ["O", 0.2788, 0.1262, 0.8986], ["Ga", 0.9556, 0.3742, 0.8195], ["Ga", 0.2057, 0.3388, 0.8591], ["O", 0.3813, 0.46, 0.4974], ["O", 0.1034, 0.4267, 0.8638], ["Ga", 0.191, 0.1169, 0.4714], ["O", 0.9456, 0.9227, 0.3364], ["O", 0.3504, 0.2425, 0.6433], ["Ga", 0.1829, 0.8209, 0.6004], ["O", 0.8266, 0.9475, 0.5438], ["O", 0.883, 0.8131, 0.2274], ["Ga", 0.4881, 0.0822, 0.7206], ["Ga", 0.0884, 0.5389, 0.6595], ["O", 0.8369, 0.2505, 0.6704], ["O", 0.4533, 0.7817, 0.4751], ["O", 0.1863, 0.0455, 0.7256], ["Ga", 0.0629, 0.5412, 0.5395], ["O", 0.1898, 0.9639, 0.5142], ["Ta", 0.9, 0.596, 0.7637], ["O", 0.4079, 0.461, 0.3395], ["Ga", 0.5568, 0.5519, 0.6322], ["O", 0.9161, 0.6975, 0.4182], ["Ga", 0.9857, 0.6462, 0.3663], ["O", 0.7281, 0.3198, 0.4263], ["O", 0.863, 0.0766, 0.7354], ["O", 0.569, 0.5877, 0.7021], ["Ga", 0.5852, 0.3075, 0.8007], ["O", 0.6267, 0.0772, 0.7549], ["O", 0.0563, 0.1679, 0.8667], ["O", 0.7908, 0.3201, 0.5303], ["O", 0.1421, 0.3468, 0.3383], ["O", 0.3794, 0.9165, 0.9072], ["O", 0.5882, 0.6161, 0.4194], ["O", 0.2273, 0.9753, 0.8256], ["O", 0.5428, 0.8953, 0.6766], ["O", 0.0599, 0.7528, 0.7555], ["O", 0.9634, 0.5062, 0.71], ["O", 0.4984, 0.0433, 0.4819], ["O", 0.7361, 0.383, 0.7595], ["Ga", 0.3591, 0.7813, 0.6966], ["O", 0.081, 0.4202, 0.4908], ["Ta", 0.8655, 0.0206, 0.4804], ["Ga", 0.12, 0.5454, 0.4376], ["Ga", 0.4089, 0.5477, 0.736], ["Ga", 0.5006, 0.5031, 0.8583], ["H", 0.1839, 0.1197, 0.2949], ["H", 0.832, 0.8512, 0.2132], ["H", 0.8018, 0.554, 0.3098], ["H", 0.4541, 0.8168, 0.2764], ["H", 0.4442, 0.8959, 0.8917], ["H", 0.3276, 0.2198, 0.9095], ["H", 0.7207, 0.689, 0.8562], ["H", 0.1307, 0.5013, 0.8866]]}, "definitions": "The barrier for holes is the channel's valence edge less the insulator's, and that for electrons is the insulator's conduction edge less the channel's. By our own rule, the glass's valence edge passes over one filled level for every 20 anions, which in oxides usually puts it 0.2 to 0.7 eV under the highest, and with nitrogen can put it further. Its conduction edge passes over up to as many empty levels that are spread over fewer than ten atoms.", "run_times": ["r²SCAN and HSE06 on the channel in our DFT code, 2 runs (3 to 12 atoms): 10 to 58 s each on 16 vCPUs (AMD EPYC).", "melt, quench and vibrations of the glass with PET-MAD, 6 runs (120 atoms): 2,611 to 5,065 s each on 4 vCPUs (AMD EPYC).", "r²SCAN relaxation of the glass in our DFT code, 6 runs (120 atoms): 136 to 478 s each on 16 vCPUs (AMD EPYC, Intel Xeon).", "levels of the glass in our DFT code, once with HSE06 and twice with dielectric-dependent PBE0, 6 runs (120 atoms): 366 to 683 s each on 16 vCPUs (AMD EPYC).", "melt and quench of the film with PET-MAD, 16 runs (152 atoms): 1,790 to 2,991 s each on 4 vCPUs (AMD EPYC).", "relaxation of the sheet on the film with PET-MAD and D3, 16 runs (188 atoms): 511 to 848 s each on 4 vCPUs (AMD EPYC).", "r²SCAN+rVV10 relaxation of the stack in our DFT code, 16 runs (188 atoms): 92 to 250 s each on 16 vCPUs (AMD EPYC, Intel Xeon)."]}